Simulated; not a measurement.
{"reaction": "[CrOF₄(OH)]⁻ + HF ⇌ [CrOF₅]⁻ + H₂O", "what": "Exchange of hydroxide, oxide or water for HF, to give Cr(VI) with 5 × fluoride, at a net charge of −1", "ligand": {"name": "fluoride", "as_a_neutral_molecule": "HF", "SMILES_without_its_movable_protons,_and_with_its_donors_numbered": "[F-:1]"}, "about": "An equilibrium in water at 25 °C and infinite dilution, of the sort that decides what wet etches, cleans and polishes dissolve and keep in solution. A complex here has one central atom, and is given in its lowest form found, with whatever number of bound waters that has. Ions and ligands are crossed to fill series, so many of these species would really precipitate, polymerise or react further, or form too slowly to be seen, and none of that is considered.", "series": ["Exchange of hydroxide, oxide or water for HF, to give M(VI) with 5 × fluoride, at a net charge of −1", "Exchange of hydroxide, oxide or water for L, with a charge of 0, to give Cr(VI) with 5 × L, at a net charge of −1", "Exchange of hydroxide, oxide or water for HF, to give Cr(VI) with n × fluoride, at a net charge of −1", "Exchange of hydroxide, oxide or water for HF, to give Cr(VI) with 5 × fluoride, at a net charge of q"], "method": {"solvent": "There are two models of the water, both inside a continuum. The fuller one gives each solute 12 explicit outer waters, beyond any that are bound to its centre. The other has no outer waters. The continuum has no hydrogen bonds, and hydrates small or highly charged ions too weakly, so without outer waters a reaction that neutralises charge is often too favourable by many powers of ten.", "structures": "The learned potential OrbMol-v2, with a cheap continuum and corrections from DFT, searched the number of bound waters, the donors, the protons' places, the shape and the conformation. The lowest forms were then relaxed in B3LYP-D4 by PySCF, in C-PCM water with SMD's radii, with def2-SVP on H to F, def2-TZVP on heavier atoms (less the main groups' f functions), and diffuse functions on N, chalcogens and halogens. They were ranked by their free energy in ωB97M-V, the main method, less 8 kJ/mol for each bound water, which is our estimate of its gain from outer waters. The lowest was given outer waters, as were any close second and any likely form with one or two more bound waters, which may last only among outer ones. The lowest of those was then taken, by that method and the potential's vibrations, or by DFT's own where those were in doubt. It's used in every method. The model with no outer waters uses the form from which that cluster was begun, which needn't be its own lowest. Except under its clusters, a species is described below as it is with no outer waters.", "outer_waters": "The learned potential searched about 250 arrangements of the outer waters on that form, and B3LYP-D4 relaxed the whole of the likeliest cluster in which the solute keeps its protons and ligands. Its vibrations are from one-sided differences of DFT's forces, less the potential's estimate of their anharmonic error. A solute X has the chemical potential of X(H₂O)₁₂, less that of (H₂O)₁₂ at a twelfth of the liquid's concentration. One minimum so stands for the liquid's many arrangements. Bound waters may come off as it relaxes, which leaves more than 12 outer ones, and those further ones are subtracted at water's own chemical potential. The solute's conformation isn't searched again among the waters, so it may keep an inner hydrogen bond that they would really open. A free ligand, or an ion with only water's ligands, usually has the mean of two or three independent searches. Any CCSD(T) value with outer waters is ωB97M-V's, plus what CCSD(T) changes in the reaction without them, in which each proton is for this counted as H₃O⁺ less H₂O. There is none if a species has another form among the waters.", "free_energies": "All methods share the terms for nuclear motion: a rigid rotor with B3LYP-D4's unscaled harmonic vibrations, from differences of its forces, with Grimme's free-rotor entropy for modes under about 100 cm⁻¹. Small imaginary wavenumbers, which waters' nearly free turns often give, count as real. The terms include the spin's multiplicity and the symmetry number, which for a complex and its clusters is that of its donors on the nearest ideal polyhedron, halved if it's chiral and its ligand isn't. A linear complex has the whole molecule's, if that is larger. Other forms, conformers and orbital degeneracy aren't counted. Solutes are at 1 mol/L, and water is the pure liquid.", "stand_ins": "So it searched again, with a closed-shell element standing in for the centre, for the forms and outer waters of [CrOF₄(OH)]⁻, and for the forms and outer waters of [CrOF₅]⁻. DFT relaxed both results with the real element, and the second was taken if it was clearly lower or a new form.", "energies": "Final energies are single points by PySCF, in the def2-TZVPD basis with density fitting, in SMD's continuum of water at 25 °C, with SMD18's radii for Br and I and at least 2 Å for each metal. Elements past Kr have def2's scalar-relativistic core potentials, and there is no other relativity, no spin–orbit coupling and no counterpoise correction. The second continuum is C-PCM, with 1.2 times the van der Waals radii (1.32 Å for H, and at least 2.4 Å for metals) and no surface tensions. The values in a vacuum are on the same structures. There most ions with two or more negative charges don't bind their last electrons, which only the basis holds in. CCSD(T) is a composite estimate of its basis limit in a vacuum, with ωB97M-V's solvation energy added: Hartree–Fock in quadruple zeta, MP2's correlation extrapolated from triple and quadruple zeta (both by PySCF), and Psi4's DLPNO-CCSD(T) less its local MP2 in triple zeta, with its normal cut-offs, but for a tight one on pairs and looser ones on triples. The bases are jun-cc-pV(n+d)Z for H, B to F and Al to Cl, cc-pwCVnZ for the d block, and aug-cc-pwCVnZ less its highest diffuse shell for the heavier p block, with core potentials from Cu on. The d block's outer cores and the heavier p block's d shells are correlated, and other cores are frozen. On 14 small reactions of ours, the local approximation was 0.014 eV (0.6% of their mean size) from canonical CCSD(T) on average, and at most 0.04 eV (3%), and bound every complex a little too weakly. The local approximation can err more for a metal's oxo ions than for other species. On seven such reactions it was within 0.04 eV of canonical CCSD(T) for four, and off by 1.0, 2.2 and 2.3 powers of ten for the rest, the last being for HMnO₄'s pKa with no outer waters, which it puts at −2.0 against the canonical −4.3 (about 50% off).", "water": "With outer waters, a water molecule's chemical potential is the step from (H₂O)₁₂ to (H₂O)₁₃, by the means of about 16 searches of each. Without them, it's that of one molecule in the continuum, at 55.34 mol/L.", "properties": "Charges, spins and Wiberg's bond orders are of ωB97M-V's orbitals in SMD, in intrinsic atomic orbitals that are built on the free atoms' Hartree–Fock orbitals. The frontier levels are that calculation's too, where the lowest empty one is often a diffuse state, and the dipole is about the centre of mass.", "tests": "Of 464 species that were searched again with twice the starts, 13 came out over 14 kJ/mol lower with outer waters, which is 2.5 powers of ten in a constant, and 13 as much higher. The largest fall was 25 kJ/mol. Of 925 searches of outer waters on ions that had several, 1 ended over 25 kJ/mol above their middle one, or the lower of two. Such a stray is left out, but wouldn't be noticed in a complex with a ligand, which nearly always has only one. In 189 reactions with no outer waters, ωB97M-V/def2-QZVPPD was 2.9 kJ/mol from the main method on average (4.2% of their free energies' mean size). In 189 reactions with no outer waters, ωB97M-V by Psi4 was 0.9 kJ/mol from the main method on average (1.3% of their free energies' mean size).", "runs": "The runs below include those on rival forms, whose warnings needn't apply to the forms that are used."}, "doubts": ["Some of these results are doubtful; see the notes after them."], "results": [{"model": "with 12 outer waters", "equation": "[CrOF₄(OH)]⁻ + HF ⇌ [CrOF₅]⁻ + H₂O", "known_error": "We found too few measured constants of this sort to check it. As a rough guide, this is the check of our binding constants. Against 553 binding constants that were measured, or follow from measured constants, ωB97M-V's values with 12 outer waters were 2.5 powers of ten off on average (50% of their mean size), with a mean error of +1.8.", "scatter": "Independent searches of one solute's outer waters scatter by about 6 kJ/mol, which here is a standard deviation of about 1.5 in the value.", "log₁₀ K of exchange": {"ωB97M-V": -6.1, "PBE0-D3(BJ)": -5.2, "r²SCAN-D4": -4.3}}, {"model": "with no outer waters", "equation": "[CrOF₄(OH)]⁻ + HF ⇌ [CrOF₅]⁻ + H₂O", "known_error": "We found too few measured constants of this sort to check it. As a rough guide, this is the check of our binding constants. Against 553 binding constants that were measured, or follow from measured constants, ωB97M-V's values with no outer waters were 9.3 powers of ten off on average (185% of their mean size), with a mean error of +9.3.", "log₁₀ K of exchange": {"ωB97M-V": -2.9, "PBE0-D3(BJ)": -2.5, "r²SCAN-D4": -0.8, "LC-ωPBE-D3(BJ)": -2.3}, "in_another_continuum": {"ωB97M-V in C-PCM": -3.4}}], "free_energy's_parts_kJ_per_mol": {"ωB97M-V energy in a vacuum": -2.6, "ωB97M-V SMD solvation": 7.8, "B3LYP-D4 nuclear motion, with spin and symmetry": 11.5, "total with no outer waters": 16.7, "ωB97M-V change to the model with outer waters": 18.0, "total with 12 outer waters": 34.7}, "species": [{"species": "[CrOF₄(OH)]⁻", "spin": "singlet", "coordination_number": 6, "shape": "octahedral", "opposite_each_other": ["F and F", "F and O", "F and OH"], "bonds_to_the_centre": [{"donor": "F", "B3LYP-D4_lengths_Å": [1.814, 1.814, 1.817, 1.961], "ωB97M-V_bond_orders": [0.59, 0.59, 0.58, 0.34]}, {"donor": "O", "B3LYP-D4_lengths_Å": [1.548], "ωB97M-V_bond_orders": [2.1]}, {"donor": "OH", "B3LYP-D4_lengths_Å": [1.766], "ωB97M-V_bond_orders": [1.08]}], "ωB97M-V_charges_e": {"Cr": 1.65, "F, on average": -0.57, "OH": -0.15, "O": -0.2}, "most_positive_proton": {"on": "O", "ωB97M-V_charge_e": 0.426, "B3LYP-D4_bond_length_Å": 0.981}, "ωB97M-V_levels_eV": {"highest filled": -11.75, "lowest empty": -3.063}, "ωB97M-V_dipole_D": 4.64, "ωB97M-V_SMD_solvation_energy_kJ_per_mol": -240.1, "CCSD_T1_diagnostic": 0.0407, "B3LYP-D4_zero_point_energy_kJ_per_mol": 67.0, "symmetry_number": 1, "searched": {"relaxations by the learned potential": 352, "constitutions ranked by DFT": 5, "forms that DFT began to relax": 16}, "its_clusters_with_outer_waters": [{"hydrogen_bonds_given_to_the_outer_waters": 0, "hydrogen_bonds_taken_from_them": 6, "ωB97M-V_charge_on_them_e": -0.25, "B3LYP-D4_bonds_to_the_centre_Å": {"F": [1.787, 1.803, 1.837, 2.051], "O": [1.535], "OH": [1.749]}, "ωB97M-V_chemical_potential_less_that_with_no_outer_waters_kJ_per_mol": 13.9}]}, {"species": "HF", "spin": "singlet", "most_positive_proton": {"on": "F", "ωB97M-V_charge_e": 0.511, "B3LYP-D4_bond_length_Å": 0.936}, "ωB97M-V_most_negative_donor's_charge_e": -0.51, "ωB97M-V_levels_eV": {"highest filled": -14.327, "lowest empty": 2.126}, "ωB97M-V_dipole_D": 2.17, "ωB97M-V_SMD_solvation_energy_kJ_per_mol": -17.9, "CCSD_T1_diagnostic": 0.01, "B3LYP-D4_zero_point_energy_kJ_per_mol": 23.4, "symmetry_number": 1, "searched": {"relaxations by the learned potential": 88, "constitutions ranked by DFT": 1, "forms that DFT began to relax": 1}, "its_clusters_with_outer_waters": [{"hydrogen_bonds_given_to_the_outer_waters": 1, "hydrogen_bonds_taken_from_them": 2, "ωB97M-V_charge_on_them_e": 0.17, "ωB97M-V_chemical_potential_less_that_with_no_outer_waters_kJ_per_mol": -12.1}, {"hydrogen_bonds_given_to_the_outer_waters": 1, "hydrogen_bonds_taken_from_them": 1, "ωB97M-V_charge_on_them_e": 0.16, "ωB97M-V_chemical_potential_less_that_with_no_outer_waters_kJ_per_mol": -9.1}, {"hydrogen_bonds_given_to_the_outer_waters": 1, "hydrogen_bonds_taken_from_them": 2, "ωB97M-V_charge_on_them_e": 0.17, "ωB97M-V_chemical_potential_less_that_with_no_outer_waters_kJ_per_mol": -8.6}]}, {"species": "[CrOF₅]⁻", "spin": "singlet", "coordination_number": 6, "shape": "octahedral", "opposite_each_other": ["F and F", "F and F", "F and O"], "bonds_to_the_centre": [{"donor": "F", "B3LYP-D4_lengths_Å": [1.787, 1.787, 1.788, 1.788, 1.897], "ωB97M-V_bond_orders": [0.68, 0.68, 0.68, 0.68, 0.42]}, {"donor": "O", "B3LYP-D4_lengths_Å": [1.551], "ωB97M-V_bond_orders": [2.1]}], "ωB97M-V_charges_e": {"Cr": 1.7, "F, on average": -0.51, "O": -0.16}, "ωB97M-V_levels_eV": {"highest filled": -12.196, "lowest empty": -3.706}, "ωB97M-V_dipole_D": 4.62, "ωB97M-V_SMD_solvation_energy_kJ_per_mol": -219.4, "CCSD_T1_diagnostic": 0.0321, "B3LYP-D4_zero_point_energy_kJ_per_mol": 36.7, "symmetry_number": 4, "searched": {"relaxations by the learned potential": 528, "constitutions ranked by DFT": 6, "forms that DFT began to relax": 10}, "B3LYP-D4_harmonic_wavenumbers_cm⁻¹": "130 132 214 284 285 324 346 347 352 414 483 583 585 616 1047", "B3LYP-D4_atoms_Å": "Cr 0.000 0.000 0.000; F 0.672 -1.755 -0.257; F -0.867 -0.715 1.391; F 0.987 0.406 -1.435; F 1.440 0.217 1.035; F -1.325 -0.533 -1.074; O -0.547 1.437 0.205", "its_clusters_with_outer_waters": [{"hydrogen_bonds_given_to_the_outer_waters": 0, "hydrogen_bonds_taken_from_them": 3, "ωB97M-V_charge_on_them_e": -0.14, "B3LYP-D4_bonds_to_the_centre_Å": {"F": [1.771, 1.772, 1.773, 1.78, 1.993], "O": [1.539]}, "ωB97M-V_chemical_potential_less_that_with_no_outer_waters_kJ_per_mol": 13.0}], "the_first_cluster's_B3LYP-D4_atoms_Å": "Cr 0.000 0.000 0.000; F -0.877 -1.733 -0.448; F -0.453 -0.452 1.652; F 0.267 0.068 -1.759; F 1.443 -1.020 0.145; F -1.633 0.637 -0.251; O 0.676 1.340 0.341; O -7.942 -1.105 -0.844; H -7.452 -1.761 -1.397; H -8.791 -1.527 -0.644; O -3.203 -2.415 0.707; H -2.321 -2.153 0.354; H -3.009 -3.027 1.433; O -1.442 1.313 -3.895; H -2.281 0.939 -3.520; H -0.838 1.347 -3.136; O -6.058 -0.454 -4.002; H -6.653 0.166 -3.509; H -6.204 -1.319 -3.548; O -6.479 -2.741 -2.521; H -5.606 -3.085 -2.176; H -6.929 -3.503 -2.915; O -1.996 -2.254 -2.829; H -1.482 -2.057 -2.015; H -1.446 -1.947 -3.588; O -9.725 0.658 -4.696; H -10.414 0.005 -4.497; H -9.086 0.185 -5.283; O -7.910 1.052 -2.603; H -8.034 0.330 -1.944; H -8.630 0.929 -3.264; O -4.110 -3.608 -1.632; H -3.414 -3.234 -2.215; H -3.878 -3.239 -0.747; O -7.725 -0.517 -6.192; H -7.060 -0.562 -5.459; H -7.883 -1.439 -6.446; O -0.537 -1.106 -4.890; H -0.881 -1.264 -5.782; H -0.838 -0.194 -4.653; O -3.593 0.047 -2.799; H -4.439 -0.104 -3.281; H -3.138 -0.825 -2.784"}], "notes_on_the_results": {"doubts": ["[CrOF₄(OH)]⁻: CCSD's T1 diagnostic is large, at 0.041, so CCSD(T) is less sure than usual.", "[CrOF₄(OH)]⁻: In a cluster with outer waters: Its relaxation didn't converge, and ended with a largest force of 0.024 eV/Å.", "[CrOF₄(OH)]⁻: Other clusters with outer waters were dropped as DFT relaxed them (in 1 attempt, a ligand came off the centre), so any that lasted may be untypical.", "[CrOF₅]⁻: CCSD's T1 diagnostic is large, at 0.032, so CCSD(T) is less sure than usual."]}, "run_times": ["a search by a learned potential (OrbMol-v2, with a cheap continuum), with single points and forces by B3LYP-D4 in C-PCM water in PySCF, 2 runs (10 to 11 atoms): 95 to 109 s each on 8 vCPUs (AMD EPYC).", "relaxation of the likeliest forms by B3LYP-D4 in C-PCM water, in PySCF, 4 runs (2 to 8 atoms): 16 to 112 s each on 4 vCPUs (AMD EPYC).", "a search by a learned potential (OrbMol-v2, with a cheap continuum and a closed-shell stand-in for the centre), with single points and forces by B3LYP-D4 in C-PCM water in PySCF, 2 runs (10 to 11 atoms): 93 s each on 8 vCPUs (AMD EPYC).", "relaxation of the likeliest forms by B3LYP-D4 in C-PCM water, in PySCF, 2 runs (10 to 11 atoms): 123 to 224 s each on 8 vCPUs (AMD EPYC).", "a search by a learned potential (OrbMol-v2, with a cheap continuum), with single points by B3LYP-D4 in C-PCM water in PySCF, 3 runs (2 to 10 atoms): 18 to 78 s each on 8 vCPUs (AMD EPYC, Intel Xeon).", "vibrations by B3LYP-D4 in C-PCM water, in PySCF, 4 runs (2 to 8 atoms): 5 to 170 s each on 4 vCPUs (AMD EPYC).", "def2-TZVPD single points in PySCF, in four functionals in SMD water, and in ωB97M-V also in C-PCM and a vacuum, 5 runs (2 to 8 atoms): 9 to 267 s each on 4 vCPUs (AMD EPYC).", "a search of outer waters by a learned potential (OrbMol-v2, with a cheap continuum), 5 runs (38 to 44 atoms): 374 to 799 s each on 32 vCPUs (AMD EPYC, Intel Xeon).", "relaxation with outer waters by B3LYP-D4 in C-PCM water, in PySCF, 7 runs (38 to 44 atoms): 313 to 5,345 s each on 16 vCPUs (AMD EPYC, Intel Xeon).", "a search of outer waters by a learned potential (OrbMol-v2, with a cheap continuum), with a closed-shell stand-in for the centre, 2 runs (43 to 44 atoms): 644 to 1,205 s each on 32 vCPUs (AMD EPYC, Intel Xeon).", "vibrations with outer waters by B3LYP-D4 in C-PCM water, in PySCF, 5 runs (38 to 44 atoms): 856 to 2,428 s each on 32 vCPUs (AMD EPYC, Intel Xeon).", "def2-TZVPD single points in PySCF, in three functionals in SMD water, 2 runs (43 to 44 atoms): 1,159 to 2,059 s each on 16 vCPUs (AMD EPYC).", "def2-TZVPD single points in PySCF, in three functionals in SMD water, 3 runs (38 atoms): 551 to 857 s each on 8 vCPUs (AMD EPYC, Intel Xeon)."]}